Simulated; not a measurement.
{"formula": "C9H19O4PSi", "space_group": "P2_1", "property": "spin–orbit splittings at the band edges", "method": {"name": "r²SCAN with spin–orbit coupling", "program": "dft", "known_error": "In our tests on 11 semiconductors with no atom heavier than tellurium, r²SCAN's split-off energies were typically 5% under the measured ones (in Carrier and Wei, arXiv:cond-mat/0403409), while its gaps are usually too narrow, and its spin splittings have had only one test against measurement (Sakano et al., arXiv:1205.3005)."}, "notes": ["The bands, and so the gap, were made self-consistent with spin–orbit coupling, with no atom moved.", "Coordinates of k are in the reciprocal axes of the conventional cell.", "The remaining notes are on the crystal's structure and ground state.", "In a crystal of molecules, the gap in r²SCAN+rVV10 was typically 35 to 45% narrower than by G₀W₀ in our tests."], "structure": {"cell": {"a": 9.07, "b": 7.32, "c": 9.693, "beta": 102.45}, "sites": [["H", "2a", 0.0293, 0, 0.1059], ["H", "2a", -0.0247, 0.709, 0.4032], ["H", "2a", -0.0048, 0.4681, 0.3949], ["H", "2a", 0.0404, 0.5824, 0.5602], ["H", "2a", 0.0643, 0.8938, 0.8695], ["H", "2a", 0.09, 0.4433, 0.779], ["H", "2a", 0.1046, 0.3242, 0.9394], ["H", "2a", 0.2121, 0.851, 0.7808], ["H", "2a", 0.2502, 0.9663, 0.9455], ["H", "2a", 0.2547, 0.2551, 0.1723], ["H", "2a", 0.3033, 0.045, 0.2668], ["H", "2a", 0.3032, 0.0821, 0.6372], ["H", "2a", 0.2979, 0.1959, 0.7989], ["H", "2a", 0.3592, 0.8165, 0.5034], ["H", "2a", 0.4351, 0.2288, 0.2896], ["H", "2a", 0.4275, 0.521, 0.8589], ["H", "2a", 0.4569, 0.4406, 0.0358], ["H", "2a", 0.464, 0.208, 0.7273], ["H", "2a", 0.5036, 0.6668, 1.0022], ["Si", "2a", 0.2267, 0.6327, 0.9742], ["C", "2a", 0.043, 0.5921, 0.4486], ["C", "2a", 0.0854, 0.4589, 0.8901], ["C", "2a", 0.1835, 0.8575, 0.8847], ["C", "2a", 0.2055, 0.6227, 0.4338], ["C", "2a", 0.2124, 0.6482, 0.2856], ["C", "2a", 0.219, 0.6506, 0.1617], ["C", "2a", 0.3158, 0.1929, 0.2704], ["C", "2a", 0.341, 0.2011, 0.7028], ["C", "2a", 0.4221, 0.558, 0.967], ["P", "2a", 0.3222, 0.4169, 0.4867], ["O", "2a", 0.2502, 0.257, 0.3843], ["O", "2a", 0.2636, 0.7708, 0.523], ["O", "2a", 0.2779, 0.3654, 0.6303], ["O", "2a", 0.4849, 0.4481, 0.4945]], "relaxed_in": "r²SCAN+rVV10", "starting_structure": "a measured one from the Crystallography Open Database"}, "values": {"r²SCAN_gap_without_the_coupling_eV": 5.1, "r²SCAN_gap_with_the_coupling_eV": 5.1, "valence_top_at": "zone-boundary point k = (0.5, 0, 0)", "conduction_bottom_at": "zone-boundary point k = (0, 0.5, 0.5)", "valence_spin_splitting_meV": 0, "valence_spin_splitting_coefficient_α_eV_Å": "under 0.05", "conduction_spin_splitting_meV": 0}, "ground_state": {"method": "r²SCAN+rVV10", "program": "dft", "energy_above_hull_meV_per_atom": 270, "magnetic_order": "none"}, "notes_on_the_results": {"notes": ["Without the coupling, neither edge is a threefold level that lies clear of the other bands, so no split-off energy is given.", "Spins at the valence edge: the band's two branches lie within 1 meV of each other. Near the zone-boundary point k = (0.5, 0, 0) they have no splitting that is linear in k, or one with a coefficient under 0.05 eV Å.", "Spins at the conduction edge: the band's two branches lie within 1 meV of each other. At the zone-boundary point k = (0, 0.5, 0.5) the level is fourfold, or nearly, so no one linear coefficient describes it.", "The remaining notes are on the crystal's structure and ground state.", "Its volume ends 7% smaller than in the measured structure from which it began. The calculation leaves out thermal and zero-point expansion."]}, "run_times": {"this_property": ["r²SCAN single point, 2 runs (68 atoms): 13 s (18 k-points) and 28 s (60 k-points) on 16 vCPUs.", "r²SCAN single point with band energies, 3 runs (68 atoms, 18 k-points): from 12 s (bands at 11 k-points) to 53 s (bands at 42 k-points) on 16 vCPUs, summing to 92 s.", "r²SCAN+SOC single point with band energies (68 atoms, 18 k-points, with a search for the band edges over many further k-points): 6.8 min on 16 vCPUs (Intel Xeon).", "Together these used 2.4 vCPU-hours."]}}